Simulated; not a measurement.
{"series": "Core levels after a step on hydroxylated monoclinic HfO₂(-111), with 2.3 terminal OH, 2.3 bridging OH and 2.3 H₂O per nm²: MMe₃ binds at O–H and loses Me as CH₄", "what_changes": "the central atom M", "about": "These values are gathered from the members' own records, and the series may have further members that aren't given here. A pair of members is compared in the methods that have both. The methods disagree on it if two put it in opposite orders, each by more than any stated margin, and it's otherwise too close to tell if one is within that margin. Signs are counted likewise. A percentage is null where the mean size is within the margin. Agreement between methods doesn't show that they're right.", "quantities": [{"quantity": "C 1s binding energy from the clean face's vacuum level, in eV", "methods_and_checks": ["Plane-wave PAW DFT in VASP 6.6.1, as the difference of total energies with and without a core hole, corrected on a surface for the hole's periodic images. Each functional takes the same structure, which r²SCAN+rVV10 in our DFT code relaxed, mostly from a learned potential's proposal. Each element's binding energies are tied to one measured line, so the functionals' agreement on their size shows little, and it's their changes between members that test them. The runs have a frozen core, and on our test molecules r²SCAN's 2p shifts of Al, Si, P and S were on average 6 to 7% larger than all-electron PySCF's, by up to 0.6 eV, and some metals' were off by as large a share or more. A small shift whose initial- and final-state parts nearly cancel can be off by a larger one. A member with unlike atoms of an element gives the sort that its note names. Unless the quantity names an element, that atom can be of another element from one member to the next, as the one that binds comes first. Outside metals each face has its own zero, its vacuum level, so a change of binding energy between faces includes that of their potentials, and spectra wouldn't show it as it stands. Members can differ in their site and coverage, and their own records have the known errors."], "members": [{"member": "Al (monomer)", "note": "1s of C in C2H6Al, bonded to 3 H and Al; the mean of 1 at 288.04 and 1 at 288.19 in r²SCAN; its own record has a doubt; its sort is unchecked against measurements", "r²SCAN": 288.12, "HSE06": 288.17, "PBEsol": 288.18}, {"member": "Ga", "note": "1s of C in C2H6Ga, bonded to 3 H and Ga; its own record has a doubt; its sort is unchecked against measurements", "r²SCAN": 288.63, "HSE06": 288.67, "PBEsol": 288.69}, {"member": "In", "note": "1s of C in C2H6In, bonded to 3 H and In; its own record has a doubt; its sort is unchecked against measurements", "r²SCAN": 288.75, "HSE06": 288.81, "PBEsol": 288.83}], "agreement": {"margin": 0.1, "all methods": {"on_each_member's_sign": {"agree": 3, "disagree": 0}, "on_each_pair's_order": {"agree": 3, "disagree": 0}}, "HSE06 against r²SCAN": {"on_each_member's_sign": {"agree": 3, "disagree": 0}, "on_each_pair's_order": {"agree": 3, "disagree": 0}, "mean_difference": 0.05, "mean_absolute_difference_as_percent_of_the_mean_size": 0.0, "mean_absolute_difference_in_changes_between_members_as_percent_of_their_mean_size": 3.2}, "PBEsol against r²SCAN": {"on_each_member's_sign": {"agree": 3, "disagree": 0}, "on_each_pair's_order": {"agree": 3, "disagree": 0}, "mean_difference": 0.0667, "mean_absolute_difference_as_percent_of_the_mean_size": 0.0, "mean_absolute_difference_in_changes_between_members_as_percent_of_their_mean_size": 3.2}}}, {"quantity": "shift from the substrate's own line, of a surface atom that the species has changed, in eV", "methods_and_checks": ["Plane-wave PAW DFT in VASP 6.6.1, as the difference of total energies with and without a core hole, corrected on a surface for the hole's periodic images. Each functional takes the same structure, which r²SCAN+rVV10 in our DFT code relaxed, mostly from a learned potential's proposal. Each element's binding energies are tied to one measured line, so the functionals' agreement on their size shows little, and it's their changes between members that test them. The runs have a frozen core, and on our test molecules r²SCAN's 2p shifts of Al, Si, P and S were on average 6 to 7% larger than all-electron PySCF's, by up to 0.6 eV, and some metals' were off by as large a share or more. A small shift whose initial- and final-state parts nearly cancel can be off by a larger one. A member with unlike atoms of an element gives the sort that its note names. Unless the quantity names an element, that atom can be of another element from one member to the next, as the one that binds comes first. Outside metals each face has its own zero, its vacuum level, so a change of binding energy between faces includes that of their potentials, and spectra wouldn't show it as it stands. Members can differ in their site and coverage, and their own records have the known errors."], "members": [{"member": "Al (monomer)", "note": "1s of surface O bonded to H and Hf, and to Al of the species; the mean of 1 at 1.97 and 1 at 2.23 in r²SCAN; its own record has a doubt; its sort is unchecked against measurements", "r²SCAN": 2.1, "HSE06": 2.08, "PBEsol": 1.91}, {"member": "Ga", "note": "1s of surface O bonded to H and Hf, and to Ga of the species; the mean of 1 at 1.68 and 1 at 1.90 in r²SCAN; its own record has a doubt; its sort is unchecked against measurements", "r²SCAN": 1.79, "HSE06": 1.78, "PBEsol": 1.63}, {"member": "In", "note": "1s of surface O bonded to H and Hf, and to In of the species; the mean of 1 at 1.41 and 1 at 1.65 in r²SCAN; its own record has a doubt; its sort is unchecked against measurements", "r²SCAN": 1.53, "HSE06": 1.52, "PBEsol": 1.39}], "agreement": {"margin": 0.1, "all methods": {"on_each_member's_sign": {"agree": 3, "disagree": 0}, "on_each_pair's_order": {"agree": 3, "disagree": 0}}, "HSE06 against r²SCAN": {"on_each_member's_sign": {"agree": 3, "disagree": 0}, "on_each_pair's_order": {"agree": 3, "disagree": 0}, "mean_difference": -0.0133, "mean_absolute_difference_as_percent_of_the_mean_size": 0.7, "mean_absolute_difference_in_changes_between_members_as_percent_of_their_mean_size": 1.8}, "PBEsol against r²SCAN": {"on_each_member's_sign": {"agree": 3, "disagree": 0}, "on_each_pair's_order": {"agree": 3, "disagree": 0}, "mean_difference": -0.163, "mean_absolute_difference_as_percent_of_the_mean_size": 9.0, "mean_absolute_difference_in_changes_between_members_as_percent_of_their_mean_size": 8.8}}}]}